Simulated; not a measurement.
{"formula": "Ca2Pd4AlSi3", "space_group": "P-4m2", "property": "optical response and colour of a metal", "method": {"name": "r²SCAN", "program": "dft", "known_error": "In our tests on 21 metals, its reflectance near 633 nm missed the measured one by 4 percentage points in the median, but by 19 to 28 in copper, TiN and AuAl₂, and in an earlier test by 38 in VN."}, "notes": ["The spectrum is that of independent particles, without local fields or spin–orbit coupling. The free electrons' damping isn't calculated, but taken as 0.1 eV. The transitions between bands are smeared by 0.1 eV, and their lifetimes, which would smooth peaks and dips, are left out.", "A reflectance is a flat surface's at normal incidence, and the colour is that of its mirror reflection in daylight. They and ε are means over polarisations. The film is free-standing and has that mean ε, and the sunlight is AM1.5G. The sphere is far smaller than the wavelength, and a value for a range is a mean over photon energy.", "The lowest plasmon is taken as the first energy at which ε₁ rises through zero with an ε₂ under 2, or under 5 if that zero is sharp. The strongest peak of energy loss can lie far higher. Over 8 eV ε₁ often grazes zero, so the plasmon can be many eV wide, and another zero could have counted. Its energy hasn't been tested against measurement."], "values": {"unscreened_plasma_energy_of_free_electrons_eV": 5.15, "least_unscreened_plasma_energy_over_polarisations_eV": 4.45, "polarisation_of_plasmon_and_onset": "across c", "lowest_plasmon_eV": 14.74, "interband_onset_eV": null, "reflectance_percent": {"450 nm": 57, "550 nm": 61, "633 nm": 67, "650 nm": 67}, "permittivity_at_633_nm": {"ε1": -11, "ε2": 11}, "interband_ε2": {"0.5 eV": 83, "0.75 eV": 56, "1 eV": 28, "1.25 eV": 21, "1.5 eV": 16, "2 eV": 10, "3 eV": 5.1, "5 eV": 5.7}, "plasmonic_quality_−ε1/ε2_at_633_nm": 0.93, "colour_CIELAB": {"L*": 83, "a*": 2, "b*": 6, "C*": 6}, "sunlight_absorbed_by_an_opaque_piece_percent": 31, "daylight_through_a_10_nm_film_percent": 40, "width_of_hyperbolic_range_eV": 0.0, "absorption_of_a_small_sphere_in_water_um2_per_um3": {"400 to 700 nm": 33, "700 to 1350 nm": 4.8}, "mean_interband_ε2_from_800_to_2500_nm": 38}, "structure": {"cell": {"a": 4.169, "c": 10.179}, "sites": [["Ca", "2g", 0, 0.5, 0.248], ["Pd", "1a", 0, 0, 0], ["Pd", "1b", 0.5, 0.5, 0], ["Pd", "2g", 0, 0.5, 0.6363], ["Al", "1c", 0.5, 0.5, 0.5], ["Si", "1d", 0, 0, 0.5], ["Si", "2g", 0, 0.5, 0.8735]], "relaxed_in": "r²SCAN", "starting_structure": "a calculated one from the Alexandria database"}, "ground_state": {"method": "r²SCAN", "program": "dft", "energy_above_hull_meV_per_atom": 44, "magnetic_order": "none"}, "notes_on_the_results": {"notes": ["The free electrons' plasma energy is 5.15 eV (5.5 across c and 4.4 along c). The plasmon is given for light polarised across c, where the crystal conducts best. That polarisation's ε₁ first rises through zero at 3.86 eV, but with an ε₂ of 5.0 that is too damped to count as a plasmon. The lowest zero that is sharp, or has little loss, is the plasmon at 14.74 eV. By axis, the lowest plasmons are: none under 8 eV (a zero at 3.86 eV is too damped) across c and 3.32 eV along c.", "Up to 8 eV, the mean ε₂ of the transitions between bands has a local peak of 6.0 at 5.2 eV. For light polarised across c, the ε₂ of the transitions between bands is already over 1 at 0.3 eV, the lowest energy that is looked at, so no onset is given. A clear window, in which it stays under 1 just above the plasmon, is looked for only where the plasmon lies under 5 eV.", "At 633 nm, by axis, ε is −7.3 + 11i across c and −17 + 12i along c. Depending on the polarisation, it reflects 61% across c and 78% along c, a contrast of 17 points.", "Between 0.5 and 5 eV, a small sphere of it in water absorbs with its most prominent peak at 3.00 eV, where its cross-section for each volume is 69 μm² per μm³ and ε is −3.0 + 2.9i for the polarisation that absorbs most. The sphere's plasmon needs ε₁ near −3.5 and a small ε₂.", "From 5.49 eV to 7.27 eV, ε₁ is negative for one polarisation and positive for another, and that is the widest of several such stretches. But to count as hyperbolic it has to be larger in size than ε₂ in both, and no such range is 0.05 eV wide. Within that stretch it comes nearest at 5.62 eV, where ε is 0.60 + 5.4i across c and −0.84 + 7.0i along c."]}, "run_times": {"this_property": ["r²SCAN single point with independent-particle optics (10 atoms, 384 k-points, 192-point k-mesh for the optics, 141 bands, k·p interpolation between the k-points): 1.9 min on 4 vCPUs (Intel Xeon)."]}}